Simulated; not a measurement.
{"formula": "Tb2Mg3Ni2", "space_group": "Cmmm", "property": "Bader charges", "method": {"name": "r²SCAN, with Bader's analysis of the density", "program": "our DFT code", "known_error": "In our tests on ten compounds of lanthanides with 4f in the core, our DFT code's charge on the lanthanide was 0.03 to 0.08 e higher than VASP's, and no other element's differed by more."}, "notes": ["Sites are numbered by element in the order of the structure's list, and are given only where an element's atoms differ by 0.05 e or more.", "A Bader charge is not an oxidation state: in a salt it's usually smaller, and in an alloy it also counts how the atoms share the space.", "Our own script averages the atoms' charges, and gives any maximum of the density on a bond between two like atoms of a non-metal or metalloid to those atoms.", "Electrons between the atoms, as in an electride, count as an atom's unless the density has a maximum there.", "The remaining notes are on the crystal's structure and ground state.", "Tb is calculated as trivalent, with its 4f electrons held in the core, so their moment and levels are left out. Its PAW file is pslibrary's, regenerated with an added f projector that was set by agreement with VASP."], "values": {"mean_charges_e": {"Tb": 1.28, "Mg": 0.17, "Ni": -1.54}, "charges_of_unlike_sites_e": {"Mg1": -0.5, "Mg2": 0.5}, "mean_basin_volumes_Å3": {"Tb": 19.1, "Mg": 22.2, "Ni": 22.6}}, "structure": {"cell": {"a": 3.93, "b": 21.262, "c": 3.592}, "sites": [["Tb", "4i", 0, 0.1774, 0], ["Mg", "2a", 0, 0, 0], ["Mg", "4j", 0, 0.4198, 0.5], ["Ni", "4j", 0, 0.2862, 0.5]], "relaxed_in": "r²SCAN", "starting_structure": "a measured one from the Crystallography Open Database"}, "ground_state": {"method": "r²SCAN", "program": "our DFT code", "energy_above_hull_meV_per_atom": 0, "magnetic_order_without_4f_moments": "none"}, "run_times": {"this_property": ["Our DFT code, r²SCAN single point with Bader charges (7 atoms, 640 k-points): 34 s on 4 vCPUs (AMD EPYC)."]}}